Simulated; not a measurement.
{"formula": "Na2AmF6", "space_group": "P-1", "property": "refractive index and optical absorption", "method": {"name": "r²SCAN by independent particles, moved to HSE06's gap, without excitons, local fields, phonons or spin–orbit coupling", "program": "dft", "known_error": "We have no test on magnets, and in our tests on 54 other crystals with direct gaps over 1.2 eV, it missed the refractive index measured below the gap by 3% on average."}, "notes": ["Spin–orbit coupling, which is left out, splits a partly filled f shell, and may change the gap and this spectrum markedly.", "The onsets share the error of HSE06's gap. We have no test on such magnets, and in our tests on four magnetic dioxides of actinides HSE06 missed the measured gap by 0.3 eV on average.", "Coordinates of k are in the reciprocal axes of the conventional cell.", "The remaining notes are on the crystal's structure and ground state.", "Nearly all the compounds of Am from which the hull is built are copies of like elements' compounds, so a missing competing phase is likelier than usual.", "A partly filled 5f shell has several states in r²SCAN, and a calculation can end in one that is up to 0.1 eV per atom above the lowest, with another gap and another ranking of the magnetic orders. An order of the 5f electrons can distort a crystal far more here than it really does: in our tests it strained a cubic one by 3.5%. In our tests against measurement, r²SCAN bound trivalent americium too weakly, by about 0.8 eV for each Am atom, and tetravalent by 0.4. So it can make americium divalent where it really isn't.", "r²SCAN puts the filled 5f levels of americium too high and the empty ones too low, so the real gap may be much wider than r²SCAN's, as it was by 1.5 to 2 eV in our tests of three dioxides.", "With spin–orbit coupling a gap in r²SCAN is usually too narrow, so it needn't be nearer the real one than the gap without.", "r²SCAN can choose the wrong magnetic order, or give one to a crystal that really has none."], "caution": "Some of these results are doubtful; see the notes after them.", "values": {"refractive_index_at_long_wavelengths": 1.58, "electronic_permittivity": 2.5, "refractive_index_at_589_nm": 1.61, "refractive_index_at_589_nm_by_polarisation": {"at 10° from a": 1.59, "at 14° from c": 1.61, "at 15° from b": 1.63}, "birefringence_at_long_wavelengths": 0.034, "birefringence_at_589_nm": 0.038, "abbe_number": 27, "onset_of_direct_absorption_at_1_per_μm_eV": 3.23, "onset_above_band_gap_eV": 0.0, "onset_of_direct_absorption_at_10_per_μm_eV": 5.09, "direct_absorption_at_589_nm_per_μm": 0, "efficiency_of_an_ideal_solar_cell_0.5_μm_thick_by_direct_absorption_percent": 2.4}, "structure": {"cell": {"a": 6.006, "b": 7.135, "c": 10.427, "alpha": 89.96, "beta": 89.32, "gamma": 90}, "sites": [["Na", "2i", 0.2409, 0.0798, 0.2427], ["Na", "2i", 0.246, 0.3737, 0.5846], ["Na", "2i", 0.249, 0.6294, 0.9179], ["Na", "2i", 0.2541, 0.521, 0.2452], ["Am", "2i", 0.2467, 0.1371, 0.9082], ["Am", "2i", 0.2514, 0.8545, 0.575], ["F", "2i", 0.0052, 0.6375, 0.1062], ["F", "2i", 0.0123, 0.8852, 0.9163], ["F", "2i", 0.0514, 0.6781, 0.7043], ["F", "2i", 0.0875, 0.1004, 0.713], ["F", "2i", 0.1429, 0.1114, 0.4605], ["F", "2i", 0.1527, 0.6326, 0.4423], ["F", "2i", 0.3493, 0.3214, 0.0683], ["F", "2i", 0.3707, 0.9016, 0.0697], ["F", "2i", 0.3896, 0.8857, 0.7815], ["F", "2i", 0.4036, 0.3674, 0.8027], ["F", "2i", 0.4786, 0.8947, 0.403], ["F", "2i", 0.4971, 0.6361, 0.6084]], "relaxed_in": "r²SCAN", "starting_structure": "a guess, made by putting other elements into another crystal's structure, with its cell estimated from like compounds, by learned potentials and a fit to DFT's volumes"}, "ground_state": {"method": "r²SCAN", "program": "dft", "energy_above_hull_meV_per_atom": 0, "magnetic_order": "ferromagnetic", "kind_of_order_is_decided_in_this_method": false}, "notes_on_the_results": {"notes": ["Every transition is moved up by 2.53 eV, which makes the least direct gap 3.23 eV, as in HSE06. That is also its band gap.", "The transition across r²SCAN's least direct gap, at the zone-boundary point k = (0.5, 0, 0), is forbidden or nearly so: its Kane energy 2|p|²/m is under 0.01 eV. No transition at that point up to 3.0 eV higher has a mean Kane energy of 1 eV.", "Some polarisation reaches 1 per μm at 3.23 eV, and at 3.43 eV all of them do, a spread of 0.20 eV. The first polarisation lies at 16° from c and the last at 39° from c, 23° apart.", "Up to 10 eV, the mean ε₂, smoothed by 0.1 eV, has peaks of 0.36 at 3.5 eV, 0.30 at 4.5 eV, 1.1 at 5.3 eV and 1.4 at 8.0 eV.", "The shift exceeds the gap that it corrects, so the strength of the absorption near the edge is uncertain. Where that absorption is strong, the index is uncertain too, even at long wavelengths. In a magnet one shift for all transitions is crude, and those within an ion's own shell, which colour many such crystals, are missing. With Am, spin–orbit coupling could lower the edge by anything from almost nothing to about 1.2 eV, and no value from this spectrum is corrected for that. If p, d or f levels of Am form a band edge, spin–orbit coupling mixes them, which can brighten a weak or forbidden transition, though not one that parity forbids, and can shrink the spread between polarisations. r²SCAN misplaces the f levels of Am, so the transitions from or to them are unreliable.", "The remaining notes are on the crystal's structure and ground state.", "The crystal's relaxation began in space group P-3 with 18 atoms in the primitive cell, and didn't keep that symmetry.", "The ground state's moments on americium are the spins alone, without the orbital moments that spin–orbit coupling brings. The real moments on americium, and their order, may be quite different, or they may vanish.", "The ground state's band edges weren't searched for again with spin–orbit coupling, so its gap with that may be too wide."]}, "run_times": {"this_property": ["HSE06 single point with band energies, 2 runs (36 atoms, 18 k-points, bands at 7 k-points, spin-polarised): 21 to 31 min each on 16 vCPUs (Intel Xeon).", "PBEsol+U single point, 2 runs (36 atoms, 6 k-points, spin-polarised): 70 to 90 s each on 4 vCPUs (Intel Xeon).", "PBEsol+U search for the lowest filling of the orbitals (36 atoms, 6 k-points, spin-polarised, light settings): 4.4 min on 4 vCPUs (Intel Xeon).", "r²SCAN single point with independent-particle optics, 2 runs (36 atoms, 90 k-points, spin-polarised): 6.8 min (1 k-point for the optics, 93 empty bands) and 32 min (148 empty bands, k·p interpolation between the k-points) on 16 vCPUs (Intel Xeon).", "Together these used 24 vCPU-hours."]}}